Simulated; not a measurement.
{"property": "charge levels of a point defect", "host": "rock-salt MgO", "formula": "MgO", "space_group": "Fm-3m", "defect": "B on a site of Mg", "symbol": "B_Mg", "method": "The defects' values and the gaps are calculated by DFT, and not measured. The main ones are the hybrid HSE06's, with PBE0's and r²SCAN's beside them where those were obtained. The program is the DFT code, a plane-wave PAW code, at 420 eV, with one mean-value k-point in each supercell. In every functional the cell is held at r²SCAN's lattice, and the host's sites and the distances between them are r²SCAN's. At each charge r²SCAN relaxed many starts in the small cell (sites, bonds made or broken, spins and random moves), and the best of those in the main cell. HSE06 then relaxed the best few at the charges that might be stable, with further starts where a carrier might settle on one atom. PBE0, whose gap is wider, relaxed HSE06's lowest states again. Charged cells have Kumagai and Oba's correction (Phys. Rev. B 89, 195205), by our own code, with the static permittivity. Band edges are the perfect crystal's in the same functional, a hybrid's from a coarse mesh plus r²SCAN's change to a fine one, and they aren't shifted to the measured gap. As a check of the size, r²SCAN's lowest structures were relaxed again in the large cell. There is no spin–orbit coupling, dispersion term or vibrational energy. Each run's spin is collinear and fixed. Open shells with no net spin were tried only on dangling bonds in a covalent crystal, or where some moments had turned over by themselves. Holes on separate anions were mostly tried only with parallel spins, so their net spin is undecided.", "known_error": "Against 60 measured levels of pairs, most of them in Si and none a deep one in an oxide, this method's HSE06 missed by 0.09 eV on average and by at most 0.42, so close levels or spins may be in the wrong order, and 14 of the 60 came out metastable or at or beyond a band's edge. Against 18 measured binding energies HSE06 missed by 0.21 eV on average and by at most 0.74, nearly always binding too strongly. Other functionals' values weren't checked against measurements. Levels in wide-gap oxides and nitrides are probably less sure, since they move with the share of exact exchange. The large cell moved about 95% of r²SCAN's levels and bindings by 0.09 eV or less, though it tends to move a layered host's further. Searching 61 defects again, with three times the random moves, found a lower state in HSE06 for 5 of them, by 0.2 to 0.5 eV, and at 7 of 183 stable charges.", "definitions": "Each charge has the lowest sites, shape and spin that were found for it, so a level may join states on unlike sites. Levels are thermodynamic. Stable charges, structures and unlabelled values are HSE06's. A level at or just beyond an edge is of a localised state, and may lie inside the real gap, above all where HSE06's is too narrow. Another functional's values are for the same charges, from its own valence band, and may lie outside its own gap. They're left out where no such state was obtained in it, or its lowest isn't counted. A state isn't counted if a carrier has over 30% of its weight spread on the far half of the atoms, so shallow, hydrogen-like levels are missing, and such a donor or acceptor shows as charged across the gap. Nor is one in which the host breaks down at an extreme charge, by joining its anions with more holes than the parts bring or by further atoms leaving their sites, though most that have a milder charge's shape do count, as do most pairs with v_O at +2. Such states weren't searched in full. A state's energy is its cell's less the perfect cell's, with its electrons exchanged at the valence band's top and no reservoir for its atoms. Its nearest atoms are in Å from its middle. An atom's moment is the spin in its share of the cell, which can be a neighbour's dangling bond's. A small v is a vacancy.", "notes_with_values_in_HSE06_unless_they_name_another_method": ["Some of these results are doubtful; see the notes after them."], "band_gap_eV": {"HSE06": 6.54, "PBE0": 7.28, "r2SCAN": 5.68}, "stable_charges_in_HSE06": [1, 0, -1, -2], "charge_transition_levels": [{"transition": "(+1/0)", "above_valence_band_eV": {"HSE06": 5.69, "PBE0": 6.07, "r2SCAN": 4.74, "r2SCAN_in_the_large_cell": 4.74}, "below_conduction_band_in_HSE06_eV": 0.85}, {"transition": "(0/-1)", "above_valence_band_eV": {"HSE06": 6.22, "PBE0": 6.6, "r2SCAN": 5.43, "r2SCAN_in_the_large_cell": 5.42}, "below_conduction_band_in_HSE06_eV": 0.32}, {"transition": "(-1/-2)", "above_valence_band_eV": {"HSE06": 6.52, "PBE0": 6.91, "r2SCAN": 5.8, "r2SCAN_in_the_large_cell": 5.76}, "below_conduction_band_in_HSE06_eV": 0.02}], "states": [{"method": "HSE06", "charge": 1, "stable_for_fermi_levels_eV": [0.0, 5.69], "net_spin_μB": 0, "structure": "One B lies 0.92 Å from a 6-fold site of Mg, with 3 O at 1.40 Å and 3 Mg at 2.43 Å.", "energy_eV": {"HSE06": 1768.13}, "of_which_Kumagai_Oba_correction_eV": 0.125, "nearest_atoms": ["B 0.00 0.00 0.00", "O -0.45 1.25 0.45", "O 1.25 -0.45 0.45", "O -0.45 -0.45 -1.25", "Mg 1.67 -0.55 -1.67", "Mg -0.55 1.68 -1.67", "Mg 1.68 1.68 0.55", "O 1.57 1.57 -1.56", "O -2.77 -0.53 0.53", "O -0.53 -0.53 2.77", "O -0.53 -2.77 0.53"]}, {"method": "HSE06", "charge": 0, "stable_for_fermi_levels_eV": [5.69, 6.22], "net_spin_μB": 1, "structure": "One B lies 0.70 Å from a 6-fold site of Mg, with 3 O at 1.53 Å and 3 Mg at 2.53 Å. Its largest moments, in μB, are 0.66 on B.", "energy_eV": {"HSE06": 1773.821}, "of_which_Kumagai_Oba_correction_eV": 0, "nearest_atoms": ["B 0.00 0.00 0.00", "O -0.29 -0.30 -1.47", "O 1.47 -0.30 0.30", "O -0.30 1.47 0.30", "Mg 1.77 -0.39 -1.77", "Mg 1.77 1.77 0.39", "Mg -0.39 1.77 -1.77", "O -2.70 -0.40 0.40", "O -0.40 -2.70 0.40", "O -0.40 -0.40 2.70"], "next_state_found": {"method": "HSE06", "higher_by_eV": {"HSE06": 0.27}, "net_spin_μB": 1, "structure": "One B lies 0.64 Å from a 6-fold site of Mg, with 2 O at 1.43 Å and 1 Mg at 2.48 Å. Its largest moments, in μB, are 0.68 on B."}}, {"method": "HSE06", "charge": -1, "stable_for_fermi_levels_eV": [6.22, 6.52], "net_spin_μB": 0, "structure": "One B lies 0.69 Å from a 6-fold site of Mg, with 1 O at 1.34 Å.", "energy_eV": {"HSE06": 1780.038}, "of_which_Kumagai_Oba_correction_eV": 0.217, "nearest_atoms": ["B 0.00 0.00 0.00", "O 1.34 0.00 0.00", "O -0.66 0.00 -2.33", "O -0.66 0.00 2.33", "O -0.66 2.34 0.00", "O -0.66 -2.34 0.00", "Mg 1.38 0.00 2.23", "Mg 1.38 0.00 -2.23", "Mg 1.38 -2.24 0.00", "Mg 1.38 2.24 0.00"], "next_state_found": {"method": "HSE06", "higher_by_eV": {"HSE06": 0.28}, "net_spin_μB": 0, "structure": "One B lies 0.59 Å from a 6-fold site of Mg, with 2 O at 1.54 Å and 1 Mg at 2.53 Å."}}, {"method": "HSE06", "charge": -2, "stable_for_fermi_levels_eV": [6.52, 6.54], "net_spin_μB": 1, "structure": "One B lies 0.52 Å from a 6-fold site of O, with 1 O at 1.30 Å and 4 Mg at 2.14 to 2.55 Å. A 6-fold site of Mg is empty, 1.70 Å from the B. Of the host's other atoms, these have drawn apart: O–Mg from 2.10 to 2.94 Å and O–Mg from 2.10 to 2.94 Å. Its largest moments, in μB, are 0.54 on B and 0.13 on O.", "energy_eV": {"HSE06": 1786.556}, "of_which_Kumagai_Oba_correction_eV": 0.807, "nearest_atoms": ["B 0.10 0.84 -0.10", "O -0.65 1.59 0.65", "Mg 2.21 1.16 0.08", "Mg -0.08 1.16 -2.21", "O -0.10 -3.06 0.10", "O -2.37 -0.81 0.10", "O -0.11 -0.81 2.38", "O 2.26 -0.91 0.10", "O -0.10 -0.91 -2.26", "Mg -2.40 1.22 0.06", "Mg -0.07 1.22 2.41", "Mg -0.13 3.44 0.13", "Mg 1.91 -0.82 -1.91", "Mg 1.93 -0.82 2.11", "O 2.10 1.26 -2.10", "Mg -0.11 -2.85 2.14", "Mg -2.14 -2.85 0.10", "Mg -2.11 -0.82 -1.94", "Mg 1.95 -2.89 0.10", "Mg -0.10 -2.89 -1.95", "Mg -2.16 -0.79 2.15"]}, {"method": "HSE06", "charge": -3, "stable_for_fermi_levels_eV": null, "net_spin_μB": 2, "structure": "One O lies between the sites, with 1 B at 1.39 Å, 4 Mg at 1.87 to 2.38 Å and 3 O at 2.37 to 2.42 Å. One B lies 0.35 Å from a 6-fold site of O, with 1 O at 1.39 Å and 5 Mg at 2.13 to 2.47 Å. A 6-fold site of Mg is empty, 2.82 Å from the O and 1.79 Å from the B. Those two atoms are 1.39 Å apart. Its largest moments, in μB, are 1.07 on B, 0.24 on O, 0.12 on Mg and 0.12 on Mg.", "energy_eV": {"HSE06": 1793.758}, "of_which_Kumagai_Oba_correction_eV": 1.78}], "search": {"charges_tried": [-3, -2, -1, 0, 1], "r2SCAN_relaxations_in_the_small_cell": 272, "r2SCAN_relaxations_in_the_main_cell": 24, "HSE06_relaxations": 10}, "host_crystal": {"lattice": "relaxed in r²SCAN", "primitive_cell_Å": ["2.1022 -2.1022 0.0000", "-2.1022 0.0000 -2.1022", "2.1022 2.1022 0.0000"], "atoms_Å": ["Mg 0.0000 0.0000 0.0000", "O 2.1022 0.0000 0.0000"], "static_permittivity_in_r2SCAN_xx_yy_zz": [9.8, 9.8, 9.8], "supercells": {"small": {"atoms": 78, "nearest_image_Å": 9.9}, "main": {"atoms": 160, "nearest_image_Å": 12.6, "matrix": [[1, 4, 5], [-1, -2, 3], [3, -2, -1]], "k_point": [0.23, -0.23, -0.25]}, "large": {"atoms": 350, "nearest_image_Å": 16}}}, "notes_on_the_results": {"notes_with_values_in_HSE06_unless_they_name_another_method": ["B_Mg(-2) has more electrons than such parts usually hold, near the conduction band, so some may be the host's own."]}, "run_times": ["search of many r²SCAN relaxations, four at a time, in the small cell, 5 runs (78 atoms): 436 to 1,757 s each on 16 vCPUs (AMD EPYC).", "r²SCAN relaxation, in the main cell, 25 runs: 43 to 515 s each on 8 vCPUs (AMD EPYC).", "HSE06 band edges, in the primitive cell (2 atoms): 10 s on 32 vCPUs (AMD EPYC).", "r²SCAN band edges, in the primitive cell, 2 runs (2 atoms): 6 to 21 s each on 32 vCPUs (AMD EPYC).", "HSE06 relaxation, in the main cell, 11 runs: 5 to 13 s each on one H100.", "r²SCAN relaxation, in the large cell, 6 runs: 5 to 10 s each on one H100.", "PBE0 relaxation, in the main cell, 6 runs: 5 to 7 s each on one H100.", "PBE0 band edges, in the primitive cell (2 atoms): 7 s on 32 vCPUs (AMD EPYC)."]}